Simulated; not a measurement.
{"subject": "Segregation of Ge to the coincidence interface of Mo(110) with O-terminated α-quartz SiO2(0001)", "series": ["Guests at the coincidence interface of Mo(110) with O-terminated α-quartz SiO2(0001), in which the guest changes", "Ge at the interfaces of Mo (bcc), in which the other material or the faces that meet changes"], "method": "Plane-wave PAW r²SCAN, at a cutoff of 540 eV, with no spin–orbit coupling, zero-point energy or entropy. The periodic cell has 203 sites and one guest for every 1.19 nm² of the interface, 9.5 Å from its images. Its size is fixed, and its second interface, whose atoms are held, is 12.6 Å away across the Mo. The learned potential PET-MAD proposed forms at the interface from 48 starts. r²SCAN relaxed 7 of those forms, mostly the likeliest to be lowest. The perfect crystal, in a cell of 128 sites, was searched likewise. The starts had the guest both on sites and in holes, and an atom that it replaces goes to the perfect crystal. A guest beside a vacancy wasn't tried, and a large one may lie lower there. Nor was it tried on the sites of the SiO2 or inside that, where it may lie lower. Relaxations ran to 0.015 eV/Å, looser than the program's default, on 3 k-points with a Gaussian smearing of 0.25 eV. Each energy is a single point on 20 k-points, at a smearing of 0.15 eV, with a search for lower electronic states, extrapolated to no smearing. In those the program solves a few k-points and interpolates to the rest, which isn't its default, and the search's trials take a coarser mesh. The other cells' meshes are about as dense. The other methods are such single points on r²SCAN's lowest structures, scaled to their own volume of Mo: PBEsol (510 eV, lengths × 0.9932) and RPBE (510 eV, lengths × 1.008). Neighbours are an element's atoms up to 1.25 times as far as its nearest. A segregation energy is a form's energy less that of the guest's lowest form in the perfect crystal, so a negative one means that the interface binds it. Whether the guest would dissolve or precipitate isn't tested.", "known_errors": "In our tests on 6 cases at interfaces, twice the area moved the lowest segregation energy by 0.04 eV on average (8% of the mean size, and at most 0.11 eV), and the change in the work of separation by 0.07 eV on average (8% of the mean size, and at most 0.18 eV). Harder searches on other potentials found a form over 0.05 eV lower, in the bulk or at the interface, in none of 20 random cases, and on the faces in 4 of 20. None of those tests had a compound wire or SiO2. ", "lab_check": "Too few measurements could be compared to pass or fail our segregation energies at interfaces. Against the only one, a loosely measured enthalpy at Al's interface with Al₂O₃, r²SCAN bound the guest too weakly, by 57% of the measured size.", "clean_interface": {"method": "r²SCAN", "surface_cells_of_wire_and_partner": [17, 6], "angle_between_their_shortest_lattice_vectors_deg": 4.7, "wire_strain_percent": 0, "partner_principal_strains_percent": [-0.9, -4.3], "wire_thickness_A": 12.6, "partner_thickness_A": 11.2, "wire_atoms_in_a_full_layer": 17, "wire_atoms_added_at_the_interface": -1, "wires_outer_layers": [{"atoms": 16, "spacing_from_the_partners_first_layer_A": 1.59}], "pairs_across_the_interface": {"Mo-O": {"shortest_A": 2.06, "within_2.64_A": {"pairs_per_nm2": 23.5, "mean_A": 2.2}}, "Mo-Si": {"shortest_A": 2.78, "within_3.18_A": {"pairs_per_nm2": 8.4, "mean_A": 3.01}}}, "parted_face": "The faces keep the interface's own arrangement or number of atoms, so they aren't both perfect.", "work_of_adhesion_against_a_perfect_face_J_m2": 6.02, "work_of_parting_one_layer_within_the_wire_J_m2": 5.9, "bonds_that_the_partners_bare_face_formed_A": {"O-O": [1.44, 1.45, 1.61, 1.62]}, "partner": "Every layer of it has distorted, by 0.21 to 0.85 Å.", "found_by": "learned potentials' searches over translations and the number of the wire's atoms, with the lowest forms relaxed in r²SCAN. The orientation and termination were chosen, and the interface was kept sharp."}, "in_the_perfect_crystal": [{"form": "in place of Mo", "r²SCAN": {"site_without_the_guest": {"neighbours": "14 Mo at a mean 2.91 Å", "Voronoi_volume_A3": 15.6}, "guest_to_neighbours_A": {"Mo": [2.75, 2.75, 2.75, 2.75, 2.76, 2.76, 2.76, 2.76, 3.12, 3.12, 3.12, 3.12, 3.12, 3.12]}, "guest_Voronoi_volume_A3": 15.9, "largest_move_of_the_host_A": 0.03, "guest_Bader_charge_e": -0.57}}], "at_the_interface": [{"form": "interstitial, 1.0 Å from the plane", "such_places_per_nm2": 0.84, "r²SCAN": {"nearest_site_of_the_clean_cell_A": 2.45, "guest_to_neighbours_A": {"Mo": [2.59, 2.61, 2.7, 2.71, 2.82, 2.83, 2.98, 2.98, 2.98, 3.03], "O": [3.24, 3.27, 3.28, 3.28, 3.3, 3.38, 3.41], "Si": [3.57, 3.88]}, "guest_Voronoi_volume_A3": 16.7, "largest_move_of_the_host_A": 0.21, "guest_Bader_charge_e": -0.44, "segregation_energy_eV": -0.88}}, {"form": "in place of Mo, 0.9 Å from the plane", "such_places_per_nm2": 0.84, "r²SCAN": {"site_without_the_guest": {"neighbours": "1 O at a mean 2.09 Å and 10 Mo at a mean 2.84 Å", "Voronoi_volume_A3": 15.6}, "guest_to_neighbours_A": {"Mo": [2.62, 2.62, 2.65, 2.66, 2.75, 2.89, 2.92, 2.95, 3.03, 3.11], "O": [3.1, 3.17, 3.42, 3.57, 3.87], "Si": [3.39]}, "guest_Voronoi_volume_A3": 17.8, "largest_move_of_the_host_A": 1.07, "guest_Bader_charge_e": -0.5, "segregation_energy_eV": -0.49}}, {"form": "in place of Mo, 0.7 Å from the plane", "such_places_per_nm2": 0.84, "r²SCAN": {"site_without_the_guest": {"neighbours": "3 O at a mean 2.34 Å, 7 Mo at a mean 2.79 Å and 1 Si at a mean 2.95 Å", "Voronoi_volume_A3": 14.3}, "guest_off_that_site_A": 0.41, "guest_to_neighbours_A": {"Mo": [2.57, 2.59, 2.6, 2.62, 2.74, 2.83, 2.91, 2.95, 2.99], "O": [2.93, 2.95, 3.12], "Si": [3.36]}, "guest_Voronoi_volume_A3": 16.4, "largest_move_of_the_host_A": 0.56, "guest_Bader_charge_e": -0.45, "segregation_energy_eV": -0.28}}, {"form": "in place of Mo, 0.9 Å from the plane", "such_places_per_nm2": 0.84, "r²SCAN": {"site_without_the_guest": {"neighbours": "2 O at a mean 2.13 Å, 8 Mo at a mean 2.81 Å and 1 Si at a mean 2.78 Å", "Voronoi_volume_A3": 14.8}, "guest_to_neighbours_A": {"O": [1.89], "Mo": [2.56, 2.59, 2.7, 2.71, 2.78, 2.94, 2.97, 3.04]}, "guest_Voronoi_volume_A3": 14.8, "largest_move_of_the_host_A": 0.56, "guest_Bader_charge_e": 0.06, "segregation_energy_eV": -0.2}}, {"form": "in place of Mo, 0.7 Å from the plane (the tightest site)", "such_places_per_nm2": 0.84, "r²SCAN": {"site_without_the_guest": {"neighbours": "3 O at a mean 2.34 Å, 7 Mo at a mean 2.78 Å and 1 Si at a mean 2.90 Å", "Voronoi_volume_A3": 14.2}, "guest_off_that_site_A": 0.43, "guest_to_neighbours_A": {"Mo": [2.52, 2.57, 2.58, 2.65, 2.7, 2.82, 2.87, 2.94], "O": [2.8, 2.91, 2.97], "Si": [3.27]}, "guest_Voronoi_volume_A3": 15.7, "largest_move_of_the_host_A": 0.42, "guest_Bader_charge_e": -0.39, "segregation_energy_eV": -0.09}}, {"form": "in place of Mo, 0.9 Å from the plane", "such_places_per_nm2": 0.84, "r²SCAN": {"site_without_the_guest": {"neighbours": "1 O at a mean 2.13 Å and 10 Mo at a mean 2.84 Å", "Voronoi_volume_A3": 14.9}, "guest_to_neighbours_A": {"Mo": [2.57, 2.58, 2.64, 2.68, 2.75, 2.76, 3.07, 3.08, 3.1, 3.1], "O": [2.79, 2.95, 3.28, 3.47], "Si": [3.18]}, "guest_Voronoi_volume_A3": 16.0, "largest_move_of_the_host_A": 0.53, "guest_Bader_charge_e": -0.45, "segregation_energy_eV": -0.09}}, {"form": "in place of Mo, 2.9 Å from the plane (the roomiest site)", "such_places_per_nm2": 0.84, "r²SCAN": {"site_without_the_guest": {"neighbours": "13 Mo at a mean 2.93 Å", "Voronoi_volume_A3": 17.5}, "guest_to_neighbours_A": {"Mo": [2.68, 2.72, 2.73, 2.77, 2.78, 2.82, 2.93, 2.96, 2.99, 3.24, 3.24, 3.25, 3.26]}, "guest_Voronoi_volume_A3": 18.1, "largest_move_of_the_host_A": 0.11, "guest_Bader_charge_e": -0.51, "segregation_energy_eV": -0.05}}], "lowest_form": {"segregation_energy_eV": {"r²SCAN": -0.88, "PBEsol": -0.97, "RPBE": -0.67}, "agreement": "The methods agree on the sign. In r²SCAN, PBEsol and RPBE the interface binds the guest. They span 0.30 eV, or 31% of the largest."}, "cohesion": {"method": "The cell is parted between its two materials by 13 Å of vacuum, with a dipole correction, and relaxed. The change in the work of separation is the guest's energy on the faces less that in its lowest form at the interface (Rice and Wang's measure), so a positive one strengthens it and a negative one embrittles it. This is ideal brittle parting, with no plasticity, and it matters only as far as the guest gathers there. r²SCAN relaxed 1 of the potential's forms on the faces. The two materials stay joined at the cell's second interface.", "lab_check": "This sort missed its lab check, of the sign of a guest's effect on adhesion. With the guest in the lowest form that counted on either face, r²SCAN (in some cases r²SCAN+rVV10) had the right sign in 12 of 13 cases where it lowers a measured adhesion, and in 6 of 11 where it raises one (3 of 11 before we found values on oxides' faces unsound, and stopped counting them). With the guest kept on the wire's face those were 9 of 13 and 9 of 11. Most of the measurements are loose, and a bare face can be far more reactive than a real one.", "doubts": ["The bare oxygen-rich face is far more reactive than a real one, and the lowest way of pairing its oxygens wasn't searched for.", "Some of these results are doubtful; see the notes after them."], "with_the_guest_on_the_face_of_the_wire": {"form": "added, 0.2 Å beyond the outermost plane of the face of Mo", "r²SCAN": {"guest_to_neighbours_A": {"Mo": [2.77, 2.77, 2.77, 2.77, 2.83, 2.83, 3.09, 3.09, 3.18, 3.19]}, "largest_move_of_the_host_A": 0.11, "guest_Bader_charge_e": -0.58, "change_in_work_function_eV": 0.07, "segregation_energy_eV": -3.19}, "change_in_work_of_separation_eV_per_guest": {"r²SCAN": -2.31, "PBEsol": -2.16, "RPBE": -2.27}, "at_this_coverage": {"r²SCAN": {"J_m2": -0.31, "percent_of_the_clean_work": -5.1}}, "agreement": "The methods agree on the sign. In r²SCAN, PBEsol and RPBE it lowers the work of this parting, which may not be the easiest. They span 0.15 eV, or 6% of the largest."}, "with_the_guest_on_the_face_of_the_other_material": "No value is given. That parting may be the easier one.", "notes_on_the_results": {"doubts": ["In r²SCAN, PBEsol and RPBE, on the faces, the cell without the guest is magnetic, and the guest can change its moments.", "The clean Mo parts more easily within itself, so this isn't where the joint would break, and its own atoms may also gain by staying on the other face.", "So its faces are metastable, and the value of a guest that disturbs them is unsure by up to about 4.3 eV."]}}, "structure": {"about": "The lowest form at the interface, relaxed in r²SCAN, in Å, from the guest outwards. The interface is normal to z.", "cell": [[-5.457, 7.718, 0.0], [-11.824, -5.145, 0.0], [0.071, -0.825, 23.797]], "atoms": "Ge 0.00 0.00 0.00; Mo 0.94 1.31 -2.03; Mo -0.92 -1.34 -2.04; Mo 0.96 -2.52 0.11; Mo -0.93 2.54 0.15; Mo 2.80 0.01 0.30; Mo -2.82 -0.04 0.29; Mo 1.64 2.46 0.35; Mo -1.82 1.24 -2.01; Mo -1.61 -2.49 0.30; Mo 1.85 -1.28 -2.03; O 2.27 1.15 2.00; O -2.32 -1.23 1.95; O -2.30 1.64 1.66; O 0.03 -2.62 1.98; O 2.33 -1.66 1.65; O -0.04 2.68 2.05; O -0.53 0.41 3.34; Si -1.14 1.81 2.86; Si 1.32 -2.25 2.87; Mo 0.01 -0.02 -4.27; Mo 3.62 1.30 -2.01; Mo -3.59 -1.35 -2.02; Mo 0.01 3.84 -2.04; Mo 0.01 -3.88 -2.04; Mo -3.66 2.55 0.22; Mo 3.67 -2.59 0.23; O 0.97 -1.41 4.21; Si -0.03 -0.24 4.72; Si -3.05 -2.41 2.79; Si 3.15 2.24 2.83; Mo -0.91 2.54 -4.26; Mo -2.73 -0.02 -4.24; Mo 2.75 -0.03 -4.24; Mo 0.93 -2.59 -4.25; Mo 0.93 4.99 0.02; O 3.48 3.32 1.63; O -3.41 -3.44 1.55; Mo -0.91 -5.01 0.02; Mo -4.53 1.27 -1.97; Mo -2.72 3.83 -1.99; Mo 4.54 -1.31 -1.95; Mo 2.75 3.84 -2.00; Mo -2.73 -3.89 -2.01; O -1.75 2.39 4.23; Mo 4.59 2.49 0.06; Mo -4.57 -2.57 0.04; Mo 1.83 2.56 -4.25; Mo -1.80 -2.60 -4.25; O -2.03 -3.14 3.80; O 2.19 -3.47 3.43; Mo -5.35 -0.20 0.14; Mo 5.37 0.13 0.21; O 2.29 2.93 4.00; O 0.78 0.77 5.68; O -1.27 -0.77 5.62; O 4.47 1.61 3.54; O -4.68 0.62 3.58; O -5.18 2.42 1.74; O 5.21 -2.37 1.73; O -4.33 -1.96 3.66; Mo -3.62 2.54 -4.22; Mo 3.65 -2.60 -4.23; O 4.95 -0.93 3.91; Mo 3.66 5.26 0.32; O 3.34 0.33 5.56; Mo -3.68 -5.34 0.33; Si -2.77 3.52 4.77; Si -5.84 1.34 2.74; Si -4.77 -0.67 4.54; Si 4.67 0.47 4.67; Mo 0.92 1.25 -6.45; Mo -0.91 -1.31 -6.47; Si 1.93 4.32 4.72; Mo 0.91 5.12 -4.23; Mo -4.54 -2.59 -4.24; Mo 4.56 2.54 -4.25; Mo -0.90 -5.17 -4.23; O 1.72 5.46 3.58; Si -1.99 -4.50 4.66; Si 6.01 -1.45 2.81; Mo 6.39 1.23 -2.01; Mo -6.38 -1.28 -2.02; Mo -1.81 1.27 -6.45; O -6.58 0.22 1.80; Mo 1.84 -1.32 -6.46; O 6.62 -0.23 1.91; Mo -5.45 -0.02 -4.24; Mo 5.47 -0.03 -4.24; Si 2.13 0.61 6.57; O 0.58 4.12 5.55; O -3.84 -0.39 5.81; O -1.43 -5.71 3.75; Si -2.46 -0.29 6.61; O -1.09 -4.19 5.95; O -4.05 2.88 5.52; Mo 0.01 3.84 -6.47; Mo 3.64 1.28 -6.46; Mo -3.64 -1.31 -6.45; O 3.48 -3.26 5.83; Mo 0.01 -3.90 -6.45; Mo 3.64 5.13 -4.24; O -2.28 1.22 7.15; Mo -3.63 -5.18 -4.23; Mo -7.28 1.28 -1.96; Mo 7.29 -1.32 -1.97; O 0.87 -2.84 7.13; Si 0.37 -4.27 6.62; O 2.04 -0.61 7.61; O -3.46 -4.94 5.12; Si -0.58 4.34 6.63; Mo -4.55 1.25 -6.46; Mo -2.72 3.84 -6.47; Mo -2.73 -3.88 -6.46; Mo 2.72 3.85 -6.49; Mo 4.57 -1.32 -6.47; O 2.36 1.96 7.43; O 3.11 4.73 5.75; O -6.27 -0.90 5.06; O 5.89 0.81 5.65; O -0.60 3.12 7.68; O -2.58 -1.25 7.90; Si 1.50 -1.94 8.30; Mo -0.01 -0.02 -8.67; Si -1.45 1.93 8.35; O -4.05 -3.23 7.03; Si -4.49 -4.60 6.31; O -0.51 0.82 9.02; Mo -0.86 2.54 -8.70; Mo -2.70 -0.03 -8.70; Mo 2.74 -0.05 -8.70; Mo 0.88 -2.59 -8.72; O 4.67 3.09 7.23; Mo -6.37 -1.31 -6.47; Mo 6.38 1.25 -6.47; Mo -1.79 -2.60 -8.64; Mo 1.80 2.57 -8.68; O 5.13 -2.00 7.45; Si 3.68 2.35 8.28; Si -3.43 -2.54 8.34; O 0.33 -1.63 9.35; Si -7.24 -0.71 6.33; Mo -3.61 2.55 -8.66; O -5.17 2.49 7.91; Mo -7.27 1.26 -6.48; Mo 3.67 -2.61 -8.73; Mo 7.30 -1.32 -6.49; O 2.72 -2.63 9.11; O 4.27 1.01 8.93; O -6.81 0.55 7.25; O -2.36 -3.50 9.06; Mo 4.57 2.52 -8.68; Si -0.07 -0.27 10.13; O -2.39 2.55 9.51; Mo -4.57 -2.59 -8.72; Mo 0.88 5.14 -8.78; Mo 5.44 0.01 -8.67; Mo -5.48 -0.01 -8.72; O 1.62 4.89 8.98; O 7.36 -0.68 7.36; Si -6.06 1.28 8.47; O -5.02 0.32 9.23; Si 6.39 -1.52 8.34; O 3.47 3.33 9.52; O -4.64 -2.21 9.37; Mo -3.62 -5.18 -8.71; Mo 3.67 5.11 -8.77; Mo 1.71 -1.36 -10.78; O 1.18 0.34 10.93; Mo 0.96 1.20 -10.91; Mo -1.77 1.28 -10.84; Mo -6.38 2.56 -8.72; Mo -0.98 -1.29 -10.99; O -1.22 -0.69 11.21; Si 3.04 -3.72 10.25; Si 2.36 4.24 10.25; O -1.67 -5.92 9.56; Si 4.94 0.33 10.24; O 6.06 -0.62 9.61; Mo 3.53 1.23 -10.77; Mo -3.61 -1.23 -10.75; Si -2.21 -4.56 10.24; Si -5.00 -0.91 10.27; Mo 0.03 -3.97 -10.89; Mo -2.70 3.76 -10.75; Mo 2.71 3.67 -10.82; Mo -0.04 3.94 -11.06; Mo -2.67 -3.77 -10.82; Mo -4.56 1.35 -10.77; O 1.54 3.24 11.26; O 4.00 -0.59 11.21; O -3.87 -0.72 11.41; Mo 4.61 -1.27 -11.09; O -1.15 -3.98 11.39; O 1.88 -3.72 11.43; O 4.43 -3.45 11.08; O -3.54 -4.75 11.13; O 5.62 1.41 11.26; Mo 5.29 3.74 -11.03; Mo 6.54 1.28 -10.93; O 3.00 5.33 11.29; O -6.38 -0.96 11.12; Mo 7.19 -1.15 -10.82; Mo -7.28 1.10 -11.06"}, "run_times": ["relaxations with the learned potential PET-MAD, which propose the guest's sites, 3 runs (128 to 203 atoms): 70 to 1,443 s each on 16 vCPUs (AMD EPYC, Intel Xeon).", "r²SCAN relaxation, 4 runs (128 to 129 atoms): 162 to 422 s each on 8 vCPUs (AMD EPYC, Intel Xeon).", "r²SCAN single point, with a search for lower electronic states, in the DFT code, 2 runs (128 to 203 atoms): 38 to 187 s each on one H200.", "r²SCAN single point, with a search for lower electronic states, in the DFT code, 7 runs (128 to 203 atoms): 460 to 2,801 s each on 16 vCPUs (AMD EPYC, Intel Xeon).", "PBEsol stresses of the perfect crystal, for its lattice, in the DFT code (1 atoms): 5 s on 16 vCPUs (AMD EPYC).", "PBEsol single point, with a search for lower electronic states, in the DFT code, 5 runs (128 to 204 atoms): 29 to 116 s each on one H100.", "PBEsol single point, with a search for lower electronic states, in the DFT code (128 atoms): 36 s on one H200.", "RPBE stresses of the perfect crystal, for its lattice, in the DFT code (1 atoms): 4 s on 16 vCPUs (AMD EPYC).", "RPBE single point, with a search for lower electronic states, in the DFT code, 3 runs (128 to 204 atoms): 20 to 192 s each on one H100.", "RPBE single point, with a search for lower electronic states, in the DFT code, 3 runs (128 to 203 atoms): 29 to 124 s each on one H200.", "r²SCAN relaxation, 2 runs (203 atoms): 14 to 48 s each on one H200.", "r²SCAN relaxation, 12 runs (203 to 204 atoms): 253 to 1,067 s each on 16 vCPUs (AMD EPYC, AMD EPYC 9755, Intel Xeon).", "r²SCAN single point, with a search for lower electronic states, in the DFT code, 2 runs (203 to 204 atoms): 56 to 204 s each on one H100.", "r²SCAN single point, with a search for lower electronic states, in the DFT code (204 atoms): 2,303 s on 32 vCPUs (Intel Xeon).", "r²SCAN relaxation, 2 runs (203 to 204 atoms): 51 to 56 s each on one H100."]}